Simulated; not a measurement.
{"formula": "Sr6Ge2ON", "space_group": "Fm-3m", "property": "plasma frequency and Fermi velocity", "method": {"name": "r²SCAN+rVV10", "program": "The DFT code and BoltzTraP2 26.3.1", "known_error": "In our tests on 28 metals, its plasma frequencies missed the measured ones by 13% in the median and were mostly too high, most of all in the magnets Fe and FeSn, at 1.7 and 2.6 times the measured."}, "notes": ["BoltzTraP2 interpolated the bands from 195 irreducible k-points. The sums over the Fermi surface are at 300 K, without spin–orbit coupling. The plasma frequency is Drude's, unscreened. All electrons are taken to have one mean free path λ, which isn't calculated. Correlations that make electrons heavier are left out."], "values": {"plasma_frequency_eV": 2.32, "rms_fermi_velocity_1e5_m_per_s": 3.16, "resistivity_times_mean_free_path_1e-16_ohm_m2": 33.3}, "structure": {"cell": {"a": 10.14}, "sites": [["Sr", "24e", 0.2514, 0, 0], ["Ge", "8c", 0.25, 0.25, 0.25], ["O", "4a", 0, 0, 0], ["N", "4b", 0.5, 0.5, 0.5]], "relaxed_in": "r²SCAN+rVV10", "starting_structure": "a calculated one from the Alexandria database"}, "ground_state": {"method": "r²SCAN+rVV10", "program": "dft", "energy_above_hull_meV_per_atom": 6, "magnetic_order": "none"}, "notes_on_the_results": {"notes": ["On their own k-mesh, these sums have 0.54 states per eV and atom at the Fermi level."]}, "run_times": {"this_property": ["r²SCAN+rVV10 single point with band energies, 2 runs (10 atoms, 6×6×6 k-mesh): 13 s (bands at 20 k-points) and 16 s (bands at 35 k-points) on 4 vCPUs (AMD EPYC).", "r²SCAN+rVV10 single point with band energies, 5 runs (10 atoms, 6×6×6 k-mesh): from 10 s (bands at 84 k-points) to 16 s (bands at 320 k-points) on 16 vCPUs (AMD EPYC), summing to 63 s.", "BoltzTraP2, band interpolation and Boltzmann transport, 4 runs (10 atoms, 6 bands): from 2 s (20 irreducible k-points) to 4 s (84 irreducible k-points) on 4 vCPUs (AMD EPYC), summing to 12 s.", "Together these used 20 vCPU-minutes."]}}